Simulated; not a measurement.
{"formula": "AgCdO2", "space_group": "C2/m", "property": "relaxed structure and formation energy", "method": {"name": "r²SCAN", "program": "dft", "known_error": "On oxides and halides in our tests, it missed measured formation enthalpies by 0.07 eV per atom and volumes by 1% on average. Its competing phases and elements may have used any of our builds. Put on one zero, their energies agreed within 0.13 meV per atom in nine of ten, but about one magnetic run in fifty ended in another state."}, "notes": ["A learned potential took the relaxation's first steps, and DFT finished it. No distortion of lower symmetry was looked for, except any that an order of spins or orbitals brings, so the crystal may be unstable against one.", "The hull is built from a list of measured and predicted phases of these elements, in the same method. Most of those were relaxed by a learned potential and then loosely by DFT, which in a few left the potential's cell as it was.", "In our tests the cohesive energies of 22 transition metals missed by 0.4 eV per atom on average, and a compound carries its elements' errors in proportion.", "A label such as Ag1 counts that element's sites, in the structure's order.", "The formation energy is relative to fcc Ag, hcp Cd and O₂ molecules.", "The relaxed crystal is itself among the listed phases, one from the Materials Project.", "The gap of an oxide of Zn, Cd, In or tetravalent Sn in r²SCAN is often half the real one."], "caution": "Some of these results are doubtful; see the notes after them.", "values": {"formation_energy_eV_per_atom": -0.701, "energy_above_hull_meV_per_atom": 6, "cohesive_energy_eV_per_atom": 3.11, "band_gap_eV": 0.08, "gap_is_direct": false, "least_direct_gap_eV": 0.4, "density_g_per_cm3": 8.05, "volume_Å3_per_atom": 13.01, "magnetic_order": "none", "dimensions_of_bonding": 3, "is_polar": false, "nearest_neighbours_Å": {"Ag–O": 2.06, "Cd–O": 2.33}, "neighbours": {"Ag1": "6 O (2 at 2.06, 2 at 2.08 and 2 at 2.76 Å)", "Ag2": "6 O (2 at 2.14, 2 at 2.51 and 2 at 2.65 Å, the nearest two 180° apart) [AgO₆ octahedron, uneven bonds]", "Cd": "6 O (2 at 2.33, 2 at 2.35 and 2 at 2.44 Å) [CdO₆ octahedron, angles 77 to 103°]", "O1": "2 Ag at 2.08 and 2.51 Å and 4 Cd (2 at 2.35 and 2 at 2.44 Å)", "O2": "4 Ag (2 at 2.06 to 2.14 and 2 at 2.65 to 2.76 Å) and 2 Cd at 2.33 Å"}, "shortest_distances_of_other_pairs_Å": {"Ag–Cd": 3.27, "Ag–Ag": 3.36, "Cd–Cd": 3.36}, "lowest_mixture_of_other_formulas": [{"formula": "AgO", "space_group": "P2_1/c", "share_of_atoms": 0.5, "formation_energy_eV_per_atom": -0.156, "structure_is_from": "the Materials Project"}, {"formula": "CdO", "space_group": "Fm-3m", "share_of_atoms": 0.5, "formation_energy_eV_per_atom": -1.257, "structure_is_from": "the Materials Project"}], "energy_above_that_mixture_meV_per_atom": 6}, "structure": {"cell": {"a": 6.722, "b": 9.166, "c": 3.38, "beta": 92.21}, "sites": [["Ag", "2a", 0, 0, 0], ["Ag", "2b", 0, 0.5, 0], ["Cd", "4f", 0.25, 0.25, 0.5], ["O", "4g", 0, 0.2266, 0], ["O", "4i", 0.2499, 0, 0.3726]], "relaxed_in": "r²SCAN", "before_relaxation": {"source": "a calculated one from the Materials Project", "space_group": "C2/m", "cell": {"a": 6.83, "b": 9.313, "c": 3.448, "beta": 92.22}, "sites": [["Ag", "2a", 0, 0, 0], ["Ag", "2b", 0, 0.5, 0], ["Cd", "4f", 0.25, 0.25, 0.5], ["O", "4g", 0, 0.2283, 0], ["O", "4i", 0.2523, 0, 0.3699]]}}, "notes_on_the_results": {"notes": ["With a gap as narrow as this crystal's, r²SCAN can put the wrong valley lowest, as it does in Ge.", "Through its 6 O, each Ag shares edges with 4 Ag and 8 Cd, and corners with 6 Ag (Ag–O–Ag 165 to 180°). Through its 6 O, Cd shares edges with 8 Ag and 4 Cd, and corners with 6 Cd (Cd–O–Cd 159 to 170°).", "Only estimates put some other structures of this formula higher, so one may still be lower. They rest partly on a stored DFT result in the DFT code's r²SCAN, and partly on a structure that a learned potential relaxed, and DFT didn't. The nearest are in space groups Pmma and P-1, and are estimated to lie about 5 and 40 meV per atom higher.", "No lower state came from starting with parallel or opposed spins.", "The band gap is indirect, from the zone-boundary point k = (0, 1, 0.5) to the zone-boundary point k = (0.5, 0.5, −0.5). The least direct gap lies at a point near k = (0.22, 0.59, −0.38). Here k is in the reciprocal axes of the conventional cell."]}, "run_times": {"relaxation_and_ground_state": ["r²SCAN single point, 7 runs (8 atoms): from 9 s (200 k-points, light settings) to 23 s (384 k-points) on 4 vCPUs (Intel Xeon), summing to 1.7 min.", "r²SCAN single point, 5 runs: from 6 s to 17 s (both of those: 16 atoms, 108 k-points, spin-polarised, light settings) on 16 vCPUs, summing to 45 s.", "r²SCAN relaxation (8 atoms, 200 k-points, 6 steps): 8 s on 16 vCPUs (AMD EPYC).", "r²SCAN single point with band energies (8 atoms, 432 k-points, bands at 558 k-points): 22 s on 16 vCPUs (Intel Xeon).", "r²SCAN single point with band energies, 2 runs (8 atoms, 432 k-points): 19 s (bands at 15 k-points) and 23 s (bands at 27 k-points) on 4 vCPUs (Intel Xeon).", "Together these used 30 vCPU-minutes."]}}